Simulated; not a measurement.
{"formula": "Bi2MnGeS6", "space_group": "R3", "property": "magnetocrystalline anisotropy and orbital moments", "method": {"name": "r²SCAN with spin–orbit coupling, in the projected form, by second variation", "program": "dft", "known_error": "On insulators with first-row d³ or high-spin d⁵ ions in our tests, it missed the measured anisotropy by up to 0.35 meV per magnetic atom. On eight of those in the DFT code, second variation missed by up to 0.13 meV, which was half of that crystal's measured value, and gave the wrong sign for one with a tiny anisotropy. r²SCAN has no unique form for spins that can tilt. On 60 random magnets with small cells, in the DFT code but with older PAW data and coarser k-meshes, the spin–orbit part in its multicollinear form, which we trust less, differed from the projected form's by a median of 21%, and had the other sign for 6. In the projected form, second variation came within 10% of self-consistent runs for 56 of the 58 of those that had both."}, "notes": ["With so heavy an element, second variation can be a third off a self-consistent result.", "The anisotropy is for 0 K, and includes the dipolar energy. We haven't tested the orbital moments against measurements.", "An element's sites are numbered as they come in the structure.", "The remaining notes are on the crystal's structure and ground state.", "Without spin–orbit coupling, the gap in r²SCAN of a compound of Pb, Bi or Po can be far wider than the real one, as it is in PbTe and Bi₂Te₃.", "r²SCAN can choose the wrong magnetic order, or give one to a crystal that really has none."], "caution": "The crystal's structure or ground state is in some doubt; see the notes after the results.", "values": {"anisotropy_constant_MJ_per_m3": 0.076, "anisotropy_energy_meV_per_magnetic_atom": 0.11, "easy_axis": "[−0.31 1 0.03]", "hard_axis": "[1 0.53 0.96]", "direction_is_clear_of_the_known_error": false, "orbital_moments_μB": {"spins along [−0.31 1 0.03]": {"Mn": 0.002, "S1": -0.001}, "spins along [1 0.72 −0.12]": {"Mn": 0.002, "S1": 0.002}}}, "structure": {"cell": {"a": 6.749, "c": 17.117}, "sites": [["Bi", "3a", 0, 0, 0], ["Bi", "3a", 0, 0, 0.5018], ["Mn", "3a", 0, 0, 0.7111], ["Ge", "3a", 0, 0, 0.2063], ["S", "9b", -0.0224, 0.5865, 0.4454], ["S", "9b", 0.0785, 0.337, 0.2782]], "relaxed_in": "r²SCAN", "starting_structure": "a calculated one from the Alexandria database"}, "ground_state": {"method": "r²SCAN", "program": "dft", "energy_above_hull_meV_per_atom": 123, "magnetic_order": "antiferromagnetic"}, "notes_on_the_results": {"notes": ["In the calculated order, spins are opposed in 2/3 of the Mn–Mn pairs at 6.75 Å and in 2/3 at 6.91 Å. The real crystal's pattern can be another.", "Spin–orbit coupling is added to the collinear state by second variation. In r²SCAN the spin moments within atomic spheres are Mn ±4.16; S1 ±0.03 and 0.00 μB. Without spin–orbit coupling, and on a rough k-mesh, the gap is about 0.6 eV.", "The easiest direction comes out as [−0.31 1 0.03]. Spins along [1 0.72 −0.12] cost 0.106 meV per magnetic atom more, and along [1 0.53 0.96], the hardest, 0.294. The barrier between the first two is K = 0.076 MJ/m³, to within about 0.001 from the k-points and their smearing. In our tests on insulators semilocal functionals have missed by as much as this K, so which direction is easiest is in some doubt. The order has less symmetry than the crystal, and this is for the domain whose spins are reversed by the shortest step along [110] and kept by that along b.", "In meV per magnetic atom, the energy along [1 0.72 −0.12] less that along [−0.31 1 0.03] is made of +0.092 from spin–orbit coupling in second variation and +0.015 from the dipolar fields between the atoms (without a sample's shape). Half the change in each element's spin–orbit energy is Bi +0.074, Mn +0.019, Ge +0.005, S +0.000. That splits what two elements cause together equally between them, and would add up to the first part if second order were exact.", "Orbital moments are means over a site's atoms, projected on orthogonalised (Löwdin) atomic orbitals, in second variation, and positive where parallel to the atom's spin.", "The dipolar part is summed over the spin density of the run without spin–orbit coupling. It leaves out each atom's field on itself, taking an atom to be all the points that lie nearest to it.", "In its projected form, r²SCAN sees the spin density only along the direction that is being tested, so a tilt of the spins away from that direction has no exchange field.", "The finest k-mesh has 256 points, with a smearing of 0.05 eV. The directions are compared by their free energies at that smearing. The PAW data and the cutoff, of 528 eV, are the defaults of the DFT code.", "The remaining notes are on the crystal's structure and ground state.", "In its magnetic order, a distortion strains the crystal by up to 0.5% and shifts atoms by up to 0.01 Å, which is averaged out in the structure that is given."]}, "run_times": {"this_property": ["r²SCAN single point (20 atoms, 32 k-points, spin-polarised): 40 s on 8 vCPUs (Intel Xeon).", "NumPy and SciPy, dipolar sum over the spin density: 14 s on 8 vCPUs (Intel Xeon).", "r²SCAN single point with force-theorem magnetic anisotropy, continued from the converged state, 2 runs (20 atoms, 32 k-points, spin-polarised): 3.0 min and 12 min (256-point k-mesh for the non-self-consistent bands) on 8 vCPUs (Intel Xeon).", "Together these used 2.1 vCPU-hours."]}}